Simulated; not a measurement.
{"formula": "AuGaCr4S8", "space_group": "F-43m", "property": "infrared spectrum", "method": {"name": "r²SCAN, from the harmonic vibrations at Γ and the Born charges, with those charges from Berry phases, and with the electronic permittivity in PBEsol+U (U = 2.8 eV on Cr)", "program": "dft", "known_error": "In our tests of r²SCAN on 200 measured infrared and Raman lines of 41 crystals, half of the frequencies were within 1.6% and nine in ten within 7%, soft ones worst, but no intensity was compared with a measurement; none of those tests was on a magnet."}, "notes": ["By symmetry, the optical modes are 3A1 + 3E, seen in Raman spectra alone; 7T2, seen in both Raman and infrared spectra; and 3T1, seen in neither.", "Only a few kinds of bond are examined in naming a mode's motion, so it may also stretch others.", "The magnetic order has less symmetry than the atoms, and the modes are averaged over its domains, so any splitting that it causes is left out.", "The lines are at their harmonic, transverse frequencies. Stability away from Γ wasn't calculated. Intensities are areas, averaged over directions and for a mole of the formula as it's written. A relative one has the largest as 100, and is null where symmetry forbids the line. Only the main shares of the kinetic energy are given.", "The values leave out spin–orbit coupling.", "The remaining notes are on the crystal's structure and ground state.", "r²SCAN can choose the wrong magnetic order, or give one to a crystal that really has none."], "caution": "Some of these results are doubtful; see the notes after them.", "structure": {"cell": {"a": 10.072}, "sites": [["Au", "4a", 0, 0, 0], ["Ga", "4c", 0.25, 0.25, 0.25], ["Cr", "16e", 0.6279, 0.6279, 0.6279], ["S", "16e", 0.3829, 0.3829, 0.3829], ["S", "16e", 0.8615, 0.8615, 0.8615]], "relaxed_in": "r²SCAN", "starting_structure": "a guess, made by putting other elements into another crystal's structure, and relaxing or resizing it with learned potentials"}, "values": {"infrared_active_lines": 7, "strongest_line_cm-1": 348, "its_intensity_km_per_mol": 2211, "total_intensity_km_per_mol": 3559, "highest_polar_longitudinal_frequency_cm-1": 382, "lines": [{"frequency_cm-1": 65, "symmetry": "T2", "relative_intensity": 0, "raman_active": true, "kinetic_energy": "Au 69%, S 15%"}, {"frequency_cm-1": 136, "symmetry": "T2", "relative_intensity": 1, "raman_active": true, "kinetic_energy": "Ga 57%, S 23%, Cr 20%"}, {"frequency_cm-1": 136, "symmetry": "T1", "relative_intensity": null, "raman_active": false, "kinetic_energy": "Cr 60%, S 40%"}, {"frequency_cm-1": 199, "symmetry": "E", "relative_intensity": null, "raman_active": true, "kinetic_energy": "Cr 79%, S 21%"}, {"frequency_cm-1": 233, "symmetry": "T2", "relative_intensity": 0, "raman_active": true, "kinetic_energy": "Cr 51%, S 38%"}, {"frequency_cm-1": 235, "symmetry": "T1", "relative_intensity": null, "raman_active": false, "kinetic_energy": "S 98%", "motion": "stretches Cr–S"}, {"frequency_cm-1": 250, "symmetry": "E", "relative_intensity": null, "raman_active": true, "kinetic_energy": "S 100%"}, {"frequency_cm-1": 288, "symmetry": "T2", "relative_intensity": 41, "raman_active": true, "kinetic_energy": "S 76%"}, {"frequency_cm-1": 291, "symmetry": "A1", "relative_intensity": null, "raman_active": true, "kinetic_energy": "Cr 86%"}, {"frequency_cm-1": 313, "symmetry": "T1", "relative_intensity": null, "raman_active": false, "kinetic_energy": "S 63%, Cr 37%", "motion": "stretches Cr–S"}, {"frequency_cm-1": 315, "symmetry": "E", "relative_intensity": null, "raman_active": true, "kinetic_energy": "S 79%, Cr 21%", "motion": "stretches Cr–S"}, {"frequency_cm-1": 327, "symmetry": "T2", "relative_intensity": 12, "raman_active": true, "kinetic_energy": "S 70%, Cr 25%", "motion": "stretches Cr–S"}, {"frequency_cm-1": 348, "symmetry": "T2", "relative_intensity": 100, "raman_active": true, "kinetic_energy": "S 72%, Cr 23%", "motion": "stretches Cr–S"}, {"frequency_cm-1": 365, "symmetry": "A1", "relative_intensity": null, "raman_active": true, "kinetic_energy": "S 93%", "motion": "stretches Cr–S and Ga–S"}, {"frequency_cm-1": 380, "symmetry": "T2", "relative_intensity": 5, "raman_active": true, "kinetic_energy": "S 70%, Cr 29%", "motion": "stretches Cr–S"}, {"frequency_cm-1": 409, "symmetry": "A1", "relative_intensity": null, "raman_active": true, "kinetic_energy": "S 94%", "motion": "stretches Cr–S"}]}, "ground_state": {"method": "r²SCAN", "program": "dft", "energy_above_hull_meV_per_atom": 7, "magnetic_order": "antiferromagnetic"}, "notes_on_the_results": {"notes": ["HSE06 gave no electronic permittivity. The response to a field didn't converge with the k-points of our usual mesh, and no finer one was run. So PBEsol stood in for HSE06, with a U of 2.8 eV on Cr. In our tests PBEsol+U's value was 8 to 34% above HSE06's in seven magnets, and 81% in one with a narrow gap, so it doesn't compare well with another crystal's in HSE06.", "The Born charges, as means over directions and each element's atoms, are 0.82 for Au, 3.12 for Ga, 2.16 for Cr and −1.57 for S. A line's dipole needn't follow from the mean Born charges, since their principal values run from 1.67 to 3.14 for Cr and from −2.39 to −0.76 for S. A flat surface's strongest phonon polariton, at which the permittivity is −1, lies at 366 cm⁻¹.", "The remaining notes are on the crystal's structure and ground state.", "In its magnetic order, a distortion strains the crystal by up to 0.3%, which is averaged out in the structure that is given.", "Without a U, the gap in r²SCAN of a compound with moments on an open d shell can be several times too narrow."]}, "run_times": {"this_property": ["r²SCAN finite-difference Γ-point phonons with their ground state (28 atoms, 75 k-points, spin-polarised): 19 min on 16 vCPUs (AMD EPYC).", "r²SCAN single point with Berry-phase polarisation, 17 runs (28 atoms, 144 k-points, spin-polarised): 37 s to 2.3 min each on 16 vCPUs (AMD EPYC), summing to 26 min.", "HSE06 single point (28 atoms, 3×3×3 k-mesh, spin-polarised): 86 s on 16 vCPUs (AMD EPYC).", "HSE06 DFPT permittivity and Born charges with their ground state (28 atoms, 3×3×3 k-mesh, spin-polarised): 58 min on 32 vCPUs (AMD EPYC).", "PBEsol+U single point, 2 runs (28 atoms, spin-polarised): 29 s (36 k-points) and 81 s (72 k-points) on 4 vCPUs.", "PBEsol+U single point with band energies, 2 runs (28 atoms, 72 k-points, spin-polarised): 27 s (bands at 8 k-points) and 42 s (bands at 45 k-points) on 16 vCPUs (AMD EPYC).", "PBEsol+U DFPT permittivity and Born charges with their ground state (28 atoms, 75 k-points, further k-points of its own for the field's response, spin-polarised): 4.3 min on 16 vCPUs (AMD EPYC).", "Together these used 45 vCPU-hours."]}}